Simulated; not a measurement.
{"step": "AlH2(N(CH3)3)* → AlH2* + N(CH3)3*", "face": "RuAl(110)", "about": "Part of a network of reactions for the thermal atomic layer deposition of RuAl on itself. The slab was cut from the crystal at rev-vdW-DF2's lattice (a = 2.993 Å), and is 6.3 Å thick, with its lowest 50% of atoms held and Al and Ru outermost. In rev-vdW-DF2 its surface energy is 42% above that of the lowest face that was tried, (100), at chemical potentials midway between those of the film's equilibria with its two neighbouring solids. In rev-vdW-DF2's tests of this slab with Cl, CO and an adatom, a finer k-mesh than the energies' moved an energy of adsorption by up to 0.007 eV (0.4%), a wider cell (where the site was the same) by 0.01 eV (0.6%), and more held layers by 0.05 eV (2.7%), where the percentages are of those energies' mean size. The clean slab has no moment in rev-vdW-DF2, but r²SCAN+rVV10 has a magnetic state that is 1 meV an atom lower, which isn't used.", "method": "Plane-wave PAW DFT in our DFT code. rev-vdW-DF2 made the structures and vibrations, from starts that learned potentials proposed, and r²SCAN+rVV10, optB88-vdW and RPBE are single points on those structures. optB88-vdW is close kin to rev-vdW-DF2, so their agreement shows little, and RPBE has no dispersion, so it binds large fragments too weakly. A star marks what is adsorbed. Each fragment is alone in its cell on a clean face, where a film that grows is crowded and rough. Energies are electronic, with no zero-point energy unless they say so. The slab is Al32Ru32, with its lowest 32 atoms held, in a cell of 1.01 nm² by 25 Å, with a dipole correction. Its k-mesh is 2×2 shifted for structures and 3×3 for energies, which are extrapolated from a Gaussian smearing of 0.2 eV. Each energy had a search for lower electronic states. rev-vdW-DF2's also tested for a magnet, and the other methods have spin only where it found one. Wavenumbers are with the slab held still, so by the reduced mass the stretch of a bond to one of its atoms is too low, by up to about half where that atom is much the lighter. Reactants and products are each at their lowest found, and apart, from runs that aren't among those timed here. Atoms count as bonded within 1.22 times the sum of their covalent radii plus 0.1 Å, and hollows of different stacking aren't told apart.", "search": "The learned potential PET-MAD began 36 scans and 80 guesses with the bonds half made, and refined the lowest, which it also tried at 24 other places. Another learned potential climbed from 32 copies of the lowest tops. DFT tried 3 of the lowest paths, and a lower one may exist. Moves between sites and conformers are taken to be faster than the step. One calculator jumped between all these structures, which is the likely cause of any warning on its trajectory's energy.", "known_errors": ["Against 15 barriers of small molecules on Ru, Rh, Ir and NiAl, derived from measurements (three are those of functionals that match molecular beams, one of them RPBE), the mean absolute error was 0.41 eV (46% of the mean size) in rev-vdW-DF2, 0.50 (55%) in r²SCAN+rVV10, 0.35 (39%) in optB88-vdW and 0.16 (18%) in RPBE. On average rev-vdW-DF2 put the 7 from the gas 0.56 eV (77%) too low, the 5 splittings on the surface 0.29 eV (31%) too low and the 3 recombinations 0.28 eV (22%) too high. In rev-vdW-DF2, 29 differences between them of over 0.2 eV (0.87 on average) were 58% off, and 86% had the right sign. So rev-vdW-DF2 missed our pass mark (0.2 eV and 25%, with differences under 50% off and 85% right in sign). RPBE met it. Trends between faces are barely tested. No measured case had a halogen, a precursor or a large ligand, or was on Mo or a silicide.", "In all 26 whole reactions that were checked against tabulated enthalpies (of metal halides, carbonyls and RuO₄), all four methods put the way from the gaseous precursor to the film too far uphill, by a mean 1.6 to 1.9 eV a molecule (47% to 57% of the mean size). Their spread doesn't show this error, and how it's shared among the steps is unknown.", "A random 162 steps were searched again on PET-MAD alone, about three times as hard and from another seed. In rev-vdW-DF2 its top was over 0.1 eV lower (about 14% of a typical barrier) in 24, and that much higher in 11. Only 10 of the lower ones were converged saddles that lead to the products, and those were at most 0.5 eV lower.", "As a test of the program alone, VASP made r²SCAN+rVV10 single points on the same structures for 1099 steps of smaller fragments without spin. Its barriers differed from our DFT code's by a mean 0.004 eV (0.6% of their mean size), and by at most 0.03."], "outcome": "The top is a saddle that was converged on DFT's forces, with a negative curvature along its mode. DFT relaxations from its two sides gave the structures before and after it. Those could stop at 0.05 eV/Å, so either may be a shelf and no true minimum.", "reaction_energy_eV": {"rev-vdW-DF2": 0.49, "r²SCAN+rVV10": 0.61, "optB88-vdW": 0.42, "RPBE": 0.69, "range": "0.27 eV, 49% of their mean size (0.19 eV without RPBE)", "signs": "agree"}, "in_rev-vdW-DF2": {"apart": {"AlH2(N(CH3)3)*": "Al to 2 Al and 2 Ru; H to 1 Ru (×2)", "AlH2*": "Al to 2 Al and 2 Ru; H to 1 Ru", "N(CH3)3*": "N to 1 Ru"}, "along_the_path": {"before": {"eV_against_the_top_on_the_structures_mesh": -1.15, "parting_Al1–N6_Å": 2.14, "bonded": "Al to 2 Al and 2 Ru; H to 1 Ru"}, "top": {"eV_against_the_top_on_the_structures_mesh": 0.0, "parting_Al1–N6_Å": 4.07, "bonded": "Al to 2 Al and 1 Ru; N to 1 Al; H to 1 Ru"}, "after": {"eV_against_the_top_on_the_structures_mesh": -0.21, "parting_Al1–N6_Å": 4.87, "bonded": "Al to 2 Al and 2 Ru; N to 1 Al; H to 1 Ru"}}, "at_the_top": {"bonds_to_the_slab_Å": {"Al1–Ru(s)": [2.34], "Al1–Al(s)": [2.62, 3.04], "N6–Al(s)": [2.49], "H15–Ru(s)": [1.68]}, "own_bonds_Å": {"C2–N6": 1.47, "N6–C7": 1.47, "N6–C11": 1.47, "Al1–H15": 1.96, "Al1–H16": 1.59}, "bader_charge_e": 0.4, "bader_charges_e": {"Al1": 1.54, "C2": 0.31, "N6": -1.03, "C7": 0.28, "C11": 0.3}, "work_function_eV": {"clean": 4.91, "with_it": 3.89}, "d_band_centre_of_the_bonded_atoms_when_clean_eV": -0.83, "largest_move_of_a_slab_atom_Å": 0.23, "wavenumbers_cm-1": "67i 52 87 95 103 145 169 190 280 303 337 348 373 413 418 429 433 460 575 802 980 990 1007 1055 1067 1161 1228 1233 1330 1362 1389 1389 1409 1429 1435 1445 1458 1727 1859 2644 2757 2876 2883 2889 2965 3021 3023 3029"}}, "run_times": ["a search for a fragment's poses with the learned potential PET-MAD (80 atoms): 476 s on 16 vCPUs (Intel Xeon).", "a search for a step's saddles with the learned potential PET-MAD (80 atoms): 2,907 s on 16 vCPUs (Intel Xeon).", "rev-vdW-DF2 search for a saddle and its ends in our DFT code, with the learned potential PET-MAD choosing the steps, 2 runs (80 atoms): 1,076 to 2,304 s each on 16 vCPUs (Intel Xeon).", "rev-vdW-DF2 relaxation of a slab in our DFT code (64 atoms): 22 s on 16 vCPUs (AMD EPYC).", "rev-vdW-DF2 single point on a slab in our DFT code, with a search for lower electronic states, 3 runs (64 to 80 atoms): 15 to 615 s each on 16 vCPUs (AMD EPYC, Intel Xeon).", "r²SCAN+rVV10 single point on a slab in our DFT code, with a search for lower electronic states, 2 runs (64 to 80 atoms): 202 to 212 s each on 16 vCPUs (Intel Xeon).", "optB88-vdW single point on a slab in our DFT code, with a search for lower electronic states, 2 runs (64 to 80 atoms): 29 to 121 s each on 16 vCPUs (AMD EPYC, Intel Xeon).", "RPBE single point on a slab in our DFT code, with a search for lower electronic states, 2 runs (64 to 80 atoms): 24 to 29 s each on 16 vCPUs (AMD EPYC).", "searches for saddles and their ends with a learned potential, and not DFT (80 atoms): 21 s on one shared H100.", "rev-vdW-DF2 force constants of an adsorbate by finite differences in our DFT code, 3 runs (80 atoms): 311 to 1,170 s each on 16 vCPUs (AMD EPYC, Intel Xeon)."]}